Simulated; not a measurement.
{"formula": "Ba2Ti11O24", "space_group": "P1", "property": "spontaneous polarisation and its reversal", "method": {"name": "r²SCAN, by the Berry phase along a path from a relaxed non-polar structure, at 0 K", "program": "The DFT code, with our own scripts for that structure, the path, the branch and the barrier", "known_error": "No measurement tests this route's polarisation, but those of 22 ferroelectric phases were typically 28% from the measured ones in our tests."}, "notes": ["The polarisation by this route is the change from the reference, a non-polar structure halfway to the reversed crystal, on the one branch that the Berry phase follows over 10 points of a path from there to the crystal, which are interpolated and not relaxed. It is the charge that this route carries, and one that moves other atoms, or turns whole molecules, can give another size or the opposite sign.", "The components add as vectors along the cell's oblique axes, and so aren't projections.", "The reference was relaxed with its symmetry held, and is given with its own axes, origin and order of sites.", "The reference is the top of the path. Another route could be easier.", "References were sought only in the crystal's primitive cell. An antipolar order that needs a larger cell wasn't tried, and could lie far lower, even below the crystal.", "The search can miss a real ferroelectric, as in our tests it did NaNO₂, which reverses by turning its groups.", "The remaining notes are on the crystal's structure and ground state.", "In a wide-gap oxide of Ti, V, Nb, Ta, Mo or W, the gap in r²SCAN is typically 0 to 15% below the measured edge of absorption, by our tests."], "caution": "Some of these results are doubtful; see the notes after them.", "values": {"spontaneous_polarisation_μC_per_cm2": null, "switching_barrier_upper_bound_meV_per_atom": 56.6, "polar_well_depth_upper_bound_meV_per_atom": 56.6, "ideal_switching_field_upper_bound_MV_per_cm": 138, "polarisation_by_this_route_μC_per_cm2": 17.1, "its_components_along_the_axes_μC_per_cm2": {"a": 5.1, "b": 10.9, "c": 8.8}, "quanta_between_branches_μC_per_cm2": {"a": 25.4, "b": 26.4, "c": 31.7}, "shifts_along_the_polarisation_Å": {"Ba1": 0.07, "Ba2": -0.11, "Ti1": 0.01, "Ti2": -0.03, "Ti3": 0.1, "Ti4": 0.11, "Ti5": 0.18, "Ti6": 1.28, "Ti7": -0.25, "Ti8": -0.13, "Ti9": -0.14, "Ti10": 0.11, "Ti11": -0.05, "O1": -0.05, "O2": -0.13, "O3": -0.1, "O4": 0.21, "O5": 0.31, "O6": 0.25, "O7": 0.49, "O8": 0.18, "O9": 0.2, "O10": 0.14, "O11": 0.02, "O12": 0.05, "O13": -0.11, "O14": -0.3, "O15": 0.05, "O16": -0.19, "O17": -0.27, "O18": -0.06, "O19": -0.28, "O20": -0.34, "O21": -0.2, "O22": 0.05, "O23": 0.08, "O24": -0.03}, "reference_band_gap_eV": 2.89, "reference_energy_above_the_crystal_meV_per_atom": 56.6, "reference_structure": {"space_group": "P-1", "cell": {"a": 7.224, "b": 7.46, "c": 8.812, "alpha": 102.87, "beta": 102.25, "gamma": 92.02}, "sites": [["Ba", "2i", 0.03, 0.5189, 0.7913], ["Ti", "1a", 0, 0, 0], ["Ti", "2i", 0.1855, 0.9423, 0.2859], ["Ti", "2i", 0.1873, 0.9641, 0.6346], ["Ti", "2i", 0.4645, 0.2897, 0.203], ["Ti", "2i", 0.4659, 0.3236, 0.5488], ["Ti", "2i", 0.4919, 0.6826, 0.1073], ["O", "2i", 0.0303, 0.8533, 0.4021], ["O", "2i", 0.0343, 0.8914, 0.7637], ["O", "2i", 0.0424, 0.7876, 0.0736], ["O", "2i", 0.2685, 0.0975, 0.141], ["O", "2i", 0.3109, 0.1016, 0.4844], ["O", "2i", 0.3259, 0.1285, 0.7996], ["O", "2i", 0.3479, 0.4337, 0.0431], ["O", "2i", 0.3503, 0.4319, 0.3807], ["O", "2i", 0.3544, 0.7585, 0.2804], ["O", "2i", 0.3647, 0.4475, 0.7128], ["O", "2i", 0.3663, 0.7808, 0.6179], ["O", "2i", 0.3723, 0.7644, 0.9345]]}}, "structure": {"cell": {"a": 7.144, "b": 7.418, "c": 8.898, "alpha": 77.91, "beta": 77.63, "gamma": 84.85}, "sites": [["Ba", "1a", -0.0036, -0.0166, 0.0109], ["Ba", "1a", 0.0157, 0.0104, 0.4391], ["Ti", "1a", 0.2054, 0.5427, 0.7561], ["Ti", "1a", 0.2117, 0.541, 0.4204], ["Ti", "1a", 0.2197, 0.5194, 0.0925], ["Ti", "1a", 0.5, 0.1664, 0.9462], ["Ti", "1a", 0.4989, 0.1859, 0.6048], ["Ti", "1a", 0.5209, 0.1694, 0.2651], ["Ti", "1a", 0.5349, 0.8195, 0.4817], ["Ti", "1a", 0.5348, 0.8181, 0.8375], ["Ti", "1a", 0.8258, 0.4906, 0.3245], ["Ti", "1a", 0.8278, 0.4848, 0.004], ["Ti", "1a", 0.8415, 0.4577, 0.6691], ["O", "1a", 0.0464, 0.641, 0.931], ["O", "1a", 0.0474, 0.6461, 0.603], ["O", "1a", 0.0544, 0.6497, 0.2641], ["O", "1a", 0.3218, 0.3952, 0.5963], ["O", "1a", 0.3264, 0.395, 0.9247], ["O", "1a", 0.3398, 0.4068, 0.2626], ["O", "1a", 0.3632, 0.0905, 0.1489], ["O", "1a", 0.3655, 0.0658, 0.8159], ["O", "1a", 0.3735, 0.0702, 0.4731], ["O", "1a", 0.3507, 0.7287, 0.0121], ["O", "1a", 0.3564, 0.7392, 0.3896], ["O", "1a", 0.3777, 0.7274, 0.6969], ["O", "1a", 0.6486, 0.2859, 0.7236], ["O", "1a", 0.6595, 0.2865, 0.4011], ["O", "1a", 0.6694, 0.2695, 0.0569], ["O", "1a", 0.6514, 0.9482, 0.6178], ["O", "1a", 0.6678, 0.9567, 0.9271], ["O", "1a", 0.6882, 0.9641, 0.2993], ["O", "1a", 0.7062, 0.6075, 0.8319], ["O", "1a", 0.7131, 0.618, 0.4952], ["O", "1a", 0.7141, 0.6061, 0.1613], ["O", "1a", 0.9808, 0.3551, 0.8253], ["O", "1a", 0.9846, 0.3567, 0.1634], ["O", "1a", 0.9841, 0.3625, 0.4936]], "relaxed_in": "r²SCAN", "starting_structure": "a calculated one from the Materials Project"}, "ground_state": {"method": "r²SCAN", "program": "dft", "energy_above_hull_meV_per_atom": 29, "magnetic_order": "none"}, "notes_on_the_results": {"notes": ["The polarisation is given as this route's and not as the crystal's, since only long routes were found, and those can differ widely in the charge that they carry.", "The shifts of the crystal's sites run from the reference to the crystal, and are measured from the mean of the O atoms. The largest shift in any direction is 1.38 Å, of Ti.", "The ideal field comes from the path's steepest slope of the energy against the polarisation, with the whole crystal turning over at once. That is 3.2 times the path's mean slope, against 1.5 in a simple double well. Much of it may therefore arise because the points between the ends aren't relaxed. Real crystals switch at far lower fields, by moving the walls between domains, if they don't break down first.", "The path has a gap at every point that was calculated.", "Another reference, in space group P-1, lies 72.4 meV per atom above the crystal. Its unrelaxed path's barrier is 72.4 meV per atom. By that route the polarisation would be 22.9 μC/cm² along [0.28 0.57 −1], since other atoms end in other places, and so more or less charge is carried across the crystal.", "The search found only far references, which take a large shear, or a shift of over 1.2 Å for some atom or 0.56 Å as a root mean square. A real crystal may well not switch by so long a route."]}, "run_times": {"this_property": ["The learned potential PET-OMat, screening of polarisation-switching paths (37 atoms, 2 paths): 33 s on 4 vCPUs (AMD EPYC).", "r²SCAN relaxation, 4 runs (37 atoms, 24 k-points): from 9 s (2 steps) to 45 s (10 steps) on 16 vCPUs, summing to 2.0 min.", "r²SCAN single point, 2 runs (37 atoms, 96 k-points): 18 to 56 s each on 16 vCPUs.", "r²SCAN single point with band energies, 6 runs (37 atoms, 24 k-points): from 12 s (bands at 45 k-points) to 1.8 min (bands at 90 k-points) on 16 vCPUs, summing to 3.3 min.", "r²SCAN single point with Berry-phase polarisation, 19 runs (37 atoms, 48 k-points): 10 to 60 s each on 16 vCPUs, summing to 6.6 min.", "Together these used 3.5 vCPU-hours."]}}